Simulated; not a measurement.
{"formula": "Y6BiAs3S2", "space_group": "C2/m", "property": "Bader charges", "method": {"name": "r²SCAN, with Bader's analysis of the density", "program": "our DFT code", "known_error": "In our tests on over 100 crystals, our DFT code's and VASP's mean charges of an element differed by 0.01 e in the median, and by about 0.3 e at most, in perchlorates, where our DFT code's match a calculation with all the electrons."}, "notes": ["Sites are numbered by element in the order of the structure's list, and are given only where an element's atoms differ by 0.05 e or more.", "A Bader charge is not an oxidation state: in a salt it's usually smaller, and in an alloy it also counts how the atoms share the space.", "Our own script averages the atoms' charges, and gives any maximum of the density on a bond between two like atoms of a non-metal or metalloid to those atoms.", "Electrons between the atoms, as in an electride, count as an atom's unless the density has a maximum there.", "The values leave out spin–orbit coupling."], "structure": {"cell": {"a": 17.929, "b": 4.115, "c": 8.257, "beta": 103.33}, "sites": [["Y", "4i", 0.1672, 0, 0.5847], ["Y", "4i", 0.1737, 0, 0.0852], ["Y", "4i", 0.4988, 0, 0.7325], ["Bi", "2a", 0, 0, 0], ["As", "2c", 0, 0, 0.5], ["As", "4i", 0.3347, 0, 0.1698], ["S", "4i", 0.3301, 0, 0.662]], "relaxed_in": "r²SCAN", "starting_structure": "a calculated one from the Alexandria database"}, "values": {"mean_charges_e": {"Y": 1.78, "Bi": -1.68, "As": -1.94, "S": -1.59}, "charges_of_unlike_sites_e": {"Y1": 1.82, "Y2": 1.78, "Y3": 1.74}, "mean_basin_volumes_Å3": {"Y": 15.9, "Bi": 39.7, "As": 33.6, "S": 30.3}}, "ground_state": {"method": "r²SCAN", "program": "our DFT code", "energy_above_hull_meV_per_atom": 50, "magnetic_order": "none"}, "run_times": {"this_property": ["Our DFT code, r²SCAN single point with Bader charges (12 atoms, 288 k-points): 15 s on 16 vCPUs (AMD EPYC)."]}}